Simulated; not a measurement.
{"formula": "Yb3Ag2", "space_group": "P4/mbm", "property": "optical response and colour of a metal", "method": {"name": "r²SCAN", "program": "dft", "known_error": "In our tests on 21 metals, its reflectance near 633 nm missed the measured one by 4 percentage points in the median, but by 19 to 28 in copper, TiN and AuAl₂, and in an earlier test by 38 in VN."}, "notes": ["The spectrum is that of independent particles, without local fields or spin–orbit coupling. The free electrons' damping isn't calculated, but taken as 0.1 eV. The transitions between bands are smeared by 0.1 eV, and their lifetimes, which would smooth peaks and dips, are left out.", "A reflectance is a flat surface's at normal incidence, and the colour is that of its mirror reflection in daylight. They and ε are means over polarisations. The film is free-standing and has that mean ε, and the sunlight is AM1.5G. The sphere is far smaller than the wavelength, and a value for a range is a mean over photon energy.", "r²SCAN puts the filled d bands of Ag too high, so any transitions from them begin too low, in a true metal by some tenths of an eV. Correlation, which makes the electrons of a narrow f band heavier, is left out, so the real plasma energies are probably lower. r²SCAN misplaces the f levels of Yb, so the transitions from or to them are unreliable.", "The lowest plasmon is taken as the first energy at which ε₁ rises through zero with an ε₂ under 2, or under 5 if that zero is sharp. The strongest peak of energy loss can lie far higher. Over 8 eV ε₁ often grazes zero, so the plasmon can be many eV wide, and another zero could have counted. Its energy hasn't been tested against measurement.", "The remaining notes are on the crystal's structure and ground state.", "r²SCAN binds trivalent Yb too weakly, by about 0.6 eV for each Yb atom beyond its usual error, and divalent YbCl₂ by 0.4, in our tests against measurement. It also puts Yb's filled 4f levels too high, which narrows the gap of a compound of divalent Yb or closes it."], "caution": "The crystal's structure or ground state is in some doubt; see the notes after the results.", "values": {"unscreened_plasma_energy_of_free_electrons_eV": 2.6, "least_unscreened_plasma_energy_over_polarisations_eV": 2.47, "polarisation_of_plasmon_and_onset": "along c", "lowest_plasmon_eV": 8.47, "interband_onset_eV": null, "reflectance_percent": {"450 nm": 66, "550 nm": 69, "633 nm": 68, "650 nm": 69}, "permittivity_at_633_nm": {"ε1": -11, "ε2": 14}, "interband_ε2": {"0.5 eV": 85, "0.75 eV": 61, "1 eV": 48, "1.25 eV": 36, "1.5 eV": 27, "2 eV": 13, "3 eV": 4.7, "5 eV": 2.2}, "plasmonic_quality_−ε1/ε2_at_633_nm": 0.83, "colour_CIELAB": {"L*": 86, "a*": -1, "b*": 2, "C*": 2}, "sunlight_absorbed_by_an_opaque_piece_percent": 30, "daylight_through_a_10_nm_film_percent": 33, "width_of_hyperbolic_range_eV": 0.0, "absorption_of_a_small_sphere_in_water_um2_per_um3": {"400 to 700 nm": 27, "700 to 1350 nm": 4.0}, "mean_interband_ε2_from_800_to_2500_nm": 50}, "structure": {"cell": {"a": 8.037, "c": 4.112}, "sites": [["Yb", "2a", 0, 0, 0], ["Yb", "4h", 0.1664, 0.6664, 0.5], ["Ag", "4g", 0.3726, 0.8726, 0]], "relaxed_in": "r²SCAN", "starting_structure": "a measured one from the Crystallography Open Database"}, "ground_state": {"method": "r²SCAN", "program": "dft", "energy_above_hull_meV_per_atom": 0, "magnetic_order": "none"}, "notes_on_the_results": {"notes": ["The free electrons' plasma energy is 2.60 eV (2.5 across c and 2.8 along c). The plasmon is given for light polarised along c, where the crystal conducts best. That polarisation's ε₁ first rises through zero at 4.67 eV, but with an ε₂ of 2.2 that is too damped to count as a plasmon. With such a loss a zero counts only if its width is under a fifth of its energy, and this one's width is 2.04 eV. The lowest zero that is sharp, or has little loss, is the plasmon at 8.47 eV. By axis, the lowest plasmons are: 4.65 eV (a zero at 0.47 eV is too damped) across c and none under 8 eV (a zero at 4.67 eV is too damped) along c.", "Up to 8 eV, the mean ε₂ of the transitions between bands has a local peak of 4.5 at 6.1 eV. For light polarised along c, the ε₂ of the transitions between bands is already over 1 at 0.3 eV, the lowest energy that is looked at, so no onset is given. A clear window, in which it stays under 1 just above the plasmon, is looked for only where the plasmon lies under 5 eV.", "Between 0.5 and 5 eV, a small sphere of it in water absorbs with its most prominent peak at 3.82 eV, where its cross-section for each volume is 140 μm² per μm³ and ε is −2.8 + 2.4i for the polarisation that absorbs most. The sphere's plasmon needs ε₁ near −3.5 and a small ε₂.", "From 0.48 eV to 0.53 eV, ε₁ is negative for one polarisation and positive for another. But to count as hyperbolic it has to be larger in size than ε₂ in both, and no such range is 0.05 eV wide. Within that stretch it comes nearest at 0.51 eV, where ε is 0.86 + 86i across c and −9.9 + 99i along c.", "The remaining notes are on the crystal's structure and ground state.", "Its volume ends 7% smaller than in the measured structure from which it began, which is beyond the usual error.", "Learned potentials relaxed some other structures of this formula and put them higher, and DFT didn't calculate them, so one may still be lower.", "Spin–orbit coupling takes the ground state's density of states at the Fermi level from 0.98 to 2.48 per eV per atom. So large a change may come from a sharp peak, and is then unreliable."]}, "run_times": {"this_property": ["r²SCAN single point with independent-particle optics (10 atoms, 216 k-points, 215 bands, k·p interpolation between the k-points): 4.0 min on 4 vCPUs (AMD EPYC)."]}}